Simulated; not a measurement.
{"formula": "Zr6Nb2O17", "space_group": "C2", "property": "Bader charges", "method": {"name": "r²SCAN, with Bader's analysis of the density", "program": "our DFT code", "known_error": "In our tests on over 100 crystals, our DFT code's and VASP's mean charges of an element differed by 0.01 e in the median, and by about 0.3 e at most, in perchlorates, where our DFT code's match a calculation with all the electrons."}, "notes": ["Sites are numbered by element in the order of the structure's list, and are given only where an element's atoms differ by 0.05 e or more.", "A Bader charge is not an oxidation state: in a salt it's usually smaller, and in an alloy it also counts how the atoms share the space.", "Our own script averages the atoms' charges, and gives any maximum of the density on a bond between two like atoms of a non-metal or metalloid to those atoms.", "The remaining notes are on the crystal's structure and ground state.", "In a wide-gap oxide of Ti, V, Nb, Ta, Mo or W, the gap in r²SCAN is typically 0 to 15% below the measured edge of absorption, by our tests."], "structure": {"cell": {"a": 41.522, "b": 5.25, "c": 4.98, "beta": 95.91}, "sites": [["Zr", "2a", 0, 0.0031, 0], ["Zr", "2b", 0, 0.5, 0.5], ["Zr", "4c", 0.0648, 0.1277, 0.5385], ["Zr", "4c", 0.1271, 0.1965, 0.1274], ["Zr", "4c", 0.1275, 0.6921, 0.6042], ["Zr", "4c", 0.1903, 0.619, 0.19], ["Zr", "4c", 0.2484, 0.6994, 0.7353], ["Nb", "4c", 0.0653, 0.6298, 0.0794], ["Nb", "4c", 0.1877, 0.123, 0.652], ["O", "4c", 0.0233, 0.1755, 0.714], ["O", "4c", 0.0261, 0.6708, 0.8329], ["O", "4c", 0.0355, 0.3503, 0.2539], ["O", "4c", 0.0353, 0.8379, 0.3024], ["O", "4c", 0.083, 0.3192, 0.8979], ["O", "4c", 0.0843, 0.8054, 0.782], ["O", "4c", 0.0955, 0.4299, 0.3828], ["O", "4c", 0.0953, 0.9146, 0.2876], ["O", "4c", 0.1412, 0.0484, 0.7807], ["O", "4c", 0.1426, 0.5429, 0.9688], ["O", "4c", 0.1583, 0.3898, 0.4426], ["O", "4c", 0.1586, 0.8987, 0.3482], ["O", "4c", 0.1957, 0.257, 0.0025], ["O", "4c", 0.1969, 0.787, 0.8265], ["O", "4c", 0.2178, 0.3982, 0.5193], ["O", "4c", 0.2192, 0.9241, 0.4155], ["O", "4c", 0.244, 0.5597, 0.1065]], "relaxed_in": "r²SCAN", "starting_structure": "a calculated one from the Materials Project"}, "values": {"mean_charges_e": {"Zr": 2.69, "Nb": 2.88, "O": -1.29}, "charges_of_unlike_sites_e": {"O1": -1.29, "O2": -1.24, "O3": -1.3, "O4": -1.29, "O5": -1.28, "O6": -1.27, "O7": -1.33, "O8": -1.33, "O9": -1.29, "O10": -1.31, "O11": -1.31, "O12": -1.32, "O13": -1.21, "O14": -1.27, "O15": -1.3, "O16": -1.3, "O17": -1.3}, "mean_basin_volumes_Å3": {"Zr": 9.8, "Nb": 8.8, "O": 11.4}}, "ground_state": {"method": "r²SCAN", "program": "our DFT code", "energy_above_hull_meV_per_atom": 20, "magnetic_order": "none"}, "run_times": {"this_property": ["Our DFT code, r²SCAN single point with Bader charges (50 atoms, 81 k-points): 63 s on 16 vCPUs (AMD EPYC)."]}}